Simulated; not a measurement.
{"formula": "Zr2Ni3Si5", "space_group": "Ibam", "property": "electric field gradients and quadrupole couplings", "method": {"name": "r²SCAN", "program": "our DFT code", "known_error": "In our tests on 74 crystals, 83 quadrupole couplings of various elements lay typically 10% from the measured ones, and within 25% four times in five, though small ones can be far off."}, "notes": ["The gradients are for atoms at rest. Vzz is the tensor's principal value of largest size. A coupling is the size of eQVzz/h, for the isotope's tabulated quadrupole moment Q (Stone, IAEA, INDC(NDS)-0833, 2021). A site's number counts its element's sites in the structure's order."], "caution": "Some of these results are doubtful; see the notes after them.", "structure": {"cell": {"a": 9.495, "b": 10.62, "c": 5.465}, "sites": [["Zr", "8j", 0.2341, 0.3688, 0], ["Ni", "4a", 0, 0, 0.25], ["Ni", "8j", 0.1151, 0.6357, 0], ["Si", "4b", 0.5, 0, 0.25], ["Si", "8g", 0, 0.2314, 0.25], ["Si", "8j", 0.1574, 0.1069, 0]], "relaxed_in": "r²SCAN", "starting_structure": "a calculated one from the Alexandria database"}, "values": {"sites": {"Zr": {"Vzz_1e21_V_per_m2": -4.46, "asymmetry": 0.32, "isotope": "91Zr", "quadrupole_coupling_size_MHz": 19.0, "highest_NQR_line_MHz": 5.59}, "Ni1": {"Vzz_1e21_V_per_m2": -2.44, "asymmetry": 0.85, "Vzz_axis": "along c", "isotope": "61Ni", "quadrupole_coupling_size_MHz": 9.55, "highest_NQR_line_MHz": 5.32}, "Ni2": {"Vzz_1e21_V_per_m2": -1.63, "asymmetry": 0.3, "Vzz_axis": "at 67° to its shortest bond (to Si)", "isotope": "61Ni", "quadrupole_coupling_size_MHz": 6.37, "highest_NQR_line_MHz": 3.23}, "Si1": {"Vzz_1e21_V_per_m2": -2.49, "asymmetry": 0.36}, "Si2": {"Vzz_1e21_V_per_m2": 2.25, "asymmetry": 0.81}, "Si3": {"Vzz_1e21_V_per_m2": -2.56, "asymmetry": 0.97}}}, "ground_state": {"method": "r²SCAN", "program": "our DFT code", "energy_above_hull_meV_per_atom": 52, "magnetic_order": "none"}, "notes_on_the_results": {"notes": ["By Löwdin's projections, Ni1's d orbitals hold 8.91 electrons, and dxy + dx²−y² − (dxz + dyz)/2 − dz² is −0.10, with z along the axis of Vzz; Ni2's d orbitals hold 8.90 electrons, and dxy + dx²−y² − (dxz + dyz)/2 − dz² is −0.03, with z along the axis of Vzz. These counts move charge from anions to cations, so they compare only between sites with like neighbours, and to about 0.03 electron. A positive imbalance makes Vzz more positive, but uneven p orbitals, which aren't counted, often outweigh it.", "The gradient at Ni1 and Ni2 is less sure than the known error says. In our repeats of gradients over 0.3 × 10²¹ V/m² that passed our other checks, our DFT code's and VASP's sizes differed by over a quarter at 17 of 48 sites of Ni and 12 of 44 of Ir, against 4% of all others.", "At Zr, Si1, Si2 and Si3, a coarser mesh of k-points may change the gradient by up to a quarter, or by 0.04 × 10²¹ V/m² where it is small.", "Where the asymmetry is near 1, Vzz's sign and axis say little."]}, "run_times": {"this_property": ["Our DFT code, r²SCAN single point with electric field gradients, 2 runs (20 atoms): 19 s (360 k-points) and 23 s (720 k-points) on 16 vCPUs (AMD EPYC).", "Our DFT code, r²SCAN single point (20 atoms, 360 k-points): 24 s on 16 vCPUs (AMD EPYC).", "Together these used 18 vCPU-minutes."]}}